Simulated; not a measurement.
{"formula": "CuScSnS3", "space_group": "Pnma", "property": "electric field gradients and quadrupole couplings", "method": {"name": "r²SCAN", "program": "dft", "known_error": "In our tests on 74 crystals, 83 quadrupole couplings of various elements lay typically 10% from the measured ones, and within 25% four times in five, though small ones can be far off."}, "notes": ["The gradients are for atoms at rest. Vzz is the tensor's principal value of largest size. A coupling is the size of eQVzz/h, for the isotope's tabulated quadrupole moment Q (Stone, IAEA, INDC(NDS)-0833, 2021). A site's number counts its element's sites in the structure's order.", "Spin–orbit coupling is left out, which can move the gradients at and beside Sn. In our tests it moved some heavy elements' by next to nothing, and Bi's in Bi₂Se₃ by over half.", "The remaining notes are on the crystal's structure and ground state.", "r²SCAN puts Cu's and Ag's filled d levels too high, so such a compound's gap is typically 0.6 to 1.1 eV too narrow, and can close."], "caution": "Some of these results are doubtful; see the notes after them.", "values": {"sites": {"Cu": {"Vzz_1e21_V_per_m2": -1.88, "asymmetry": 0.38, "Vzz_axis": "towards a neighbouring S", "isotope": "63Cu", "quadrupole_coupling_size_MHz": 9.98, "highest_NQR_line_MHz": 5.11}, "Sc": {"Vzz_1e21_V_per_m2": 0.72, "asymmetry": 0.78, "isotope": "45Sc", "quadrupole_coupling_size_MHz": 3.81, "highest_NQR_line_MHz": 0.763}, "Sn": {"Vzz_1e21_V_per_m2": -12.8, "asymmetry": 0.86}, "S1": {"Vzz_1e21_V_per_m2": -3.02, "asymmetry": 0.06, "isotope": "33S", "quadrupole_coupling_size_MHz": 5.07, "highest_NQR_line_MHz": 2.53}, "S2": {"Vzz_1e21_V_per_m2": 7.91, "asymmetry": 0.01, "isotope": "33S", "quadrupole_coupling_size_MHz": 13.3, "highest_NQR_line_MHz": 6.64}, "S3": {"Vzz_1e21_V_per_m2": 3.76, "asymmetry": 0.91, "isotope": "33S", "quadrupole_coupling_size_MHz": 6.31, "highest_NQR_line_MHz": 3.56}}}, "structure": {"cell": {"a": 9.533, "b": 3.777, "c": 13.954}, "sites": [["Cu", "4c", 0.1501, 0.25, 0.1312], ["Sc", "4c", 0.3425, 0.25, 0.4548], ["Sn", "4c", 0.4561, 0.25, 0.8427], ["S", "4c", 0.2196, 0.25, 0.2888], ["S", "4c", 0.3211, 0.25, 0.0128], ["S", "4c", 0.4881, 0.25, 0.6099]], "relaxed_in": "r²SCAN", "starting_structure": "a calculated one from the Open Quantum Materials Database"}, "ground_state": {"method": "r²SCAN", "program": "dft", "energy_above_hull_meV_per_atom": 14, "magnetic_order": "none"}, "notes_on_the_results": {"notes": ["By Löwdin's projections, Cu's d orbitals hold 9.77 electrons, and dxy + dx²−y² − (dxz + dyz)/2 − dz² is −0.01, with z along the axis of Vzz. These counts move charge from anions to cations, so they compare only between sites with like neighbours, and to about 0.03 electron. A positive imbalance makes Vzz more positive, but uneven p orbitals, which aren't counted, often outweigh it.", "Where the asymmetry is near 1, Vzz's sign and axis say little."]}, "run_times": {"this_property": ["r²SCAN single point with electric field gradients (24 atoms, 84 k-points): 13 s on 16 vCPUs (AMD EPYC).", "r²SCAN single point (24 atoms, 84 k-points): 24 s on 16 vCPUs (AMD EPYC).", "Together these used 9.9 vCPU-minutes."]}}